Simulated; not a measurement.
{"material": "amorphous Al₀.₅Ta₀.₅O₁.₄₅N₀.₃₆ on 4H-SiC", "family": "amorphous insulators on GaN and silicon carbide", "design": {"channel": "4H-SiC", "host": "Ta", "guest": "Al", "share": 0.5, "nitrogen": 0.2}, "what": "one cell of amorphous Al₀.₅Ta₀.₅O₁.₄₅N₀.₃₆", "formula": "Al19Ta19N14O55", "method": "Quenched from the melt with the learned potential PET-MAD, which also gave the vibrations, and relaxed with its cell in r²SCAN (our DFT code). The gap with vibrations is from one snapshot, so its difference from the gap at rest is noisy. A gap is at Γ. It passes over one filled level for every 20 anions, and up to as many empty ones that are spread over fewer than ten atoms. The optical permittivity is from r²SCAN in VASP.", "check_against_measurements": {"summary": "Barriers for holes were compared with 18 photoemission values from three groups, mostly of simple oxides on GaN. A change of insulator within one group's values was 0.63 eV off, against 1.03 eV for predicting no change, but among the metal oxides alone it was hardly better than predicting no change. Barriers for electrons failed the same check (1.6 eV off, no better than no change), and oxynitrides, the interface's own dipole and the other properties are unchecked.", "properties": {"barrier for holes": {"bar": "missed, with an error in a change of 0.63 eV, where 0.5 was allowed and predicting no change gives 1.03", "least_change_taken_as_resolved": "0.65 eV"}}, "failed": {"barrier for electrons": "an error in a change of 1.63 eV, against a bar of 0.50 and 1.60 for predicting no change"}}, "known_limit": "Against 12 measured cases on GaN and SiC, ten of this method's conduction edges were within about 0.8 eV, as often high as low. MgO's was about 3 eV too low, and that of an oxide of Al and Ti 1.5 eV too high. So a change in the barrier for electrons between insulators was no better than predicting none.", "caveats": ["By our own rule, a cell is partly crystallised if its cations' strongest Bragg peak is over half a perfect crystal's. Glassy ones have 0.15 to 0.4 of it, and some lie between.", "The hybrid's gaps of these glasses can miss those of real films by about 2 eV either way. Silica's is 9.9 eV against a measured 8.9 (Afanas'ev and Stesmans, 2000), and MgO's barriers on GaN are 2.3 eV for holes and 0.1 for electrons, against a measured 1.2 and 2.8 (Supardan and colleagues, 2019)."], "quench_ps": 13.8, "partly_crystallised": false, "density_g_cm3": 5.721, "optical_permittivity_zz": 3.944, "gap_ev": {"r2scan": 3.353, "hse06": 4.243, "dielectric_dependent_pbe0": 5.031, "dielectric_dependent_pbe0_with_vibrations": 4.693}, "cations": {"Al": {"anions_around": 4.263, "median_bond_angstrom": 1.791}, "Ta": {"anions_around": 5.316, "median_bond_angstrom": 1.953}}, "largest_force_left_ev_angstrom": 0.05, "structure_from_learned_potential": {"lattice_angstrom": [[11.363, 0.0, 0.0], [0.0, 11.363, 0.0], [0.0, 0.0, 11.363]], "sites_fractional": [["Ta", 0.5362, 0.5873, 0.6412], ["Ta", 0.7864, 0.7894, 0.5587], ["Al", 0.0098, 0.9402, 0.3186], ["O", 0.2456, 0.218, 0.4032], ["O", 0.1461, 0.7059, 0.6411], ["Ta", 0.3637, 0.5551, 0.9441], ["O", 0.7887, 0.1814, 0.6825], ["Al", 0.4207, 0.9115, 0.4948], ["N", 0.032, 0.8182, 0.4278], ["O", 0.464, 0.1119, 0.9768], ["O", 0.007, 0.2698, 0.6675], ["Ta", 0.0877, 0.2625, 0.0274], ["O", 0.7849, 0.403, 0.5614], ["Ta", 0.687, 0.6144, 0.1378], ["N", 0.715, 0.0431, 0.0207], ["O", 0.6653, 0.5877, 0.7974], ["O", 0.9286, 0.5676, 0.4141], ["O", 0.8928, 0.0363, 0.2891], ["O", 0.2246, 0.4741, 0.3509], ["Al", 0.622, 0.8796, 0.035], ["O", 0.4302, 0.9409, 0.6496], ["Al", 0.1705, 0.0126, 0.1362], ["N", 0.3555, 0.4127, 0.8526], ["N", 0.0348, 0.3657, 0.4448], ["O", 0.0677, 0.764, 0.8464], ["Ta", 0.8035, 0.0031, 0.7157], ["Ta", 0.4398, 0.6913, 0.3652], ["Ta", 0.6079, 0.1491, 0.92], ["O", 0.908, 0.7061, 0.6228], ["Al", 0.9293, 0.4631, 0.5319], ["Al", 0.5816, 0.6838, 0.8855], ["O", 0.3001, 0.7175, 0.9541], ["O", 0.701, 0.8867, 0.1785], ["N", 0.4388, 0.6089, 0.5109], ["O", 0.6848, 0.7283, 0.0076], ["O", 0.6025, 0.2042, 0.538], ["Al", 0.1084, 0.3807, 0.7176], ["O", 0.5136, 0.5881, 0.0012], ["O", 0.9201, 0.8828, 0.9994], ["Ta", 0.7706, 0.3502, 0.1033], ["Al", 0.0186, 0.6526, 0.7216], ["O", 0.8915, 0.2521, 0.0029], ["O", 0.3418, 0.1625, 0.7287], ["O", 0.3068, 0.8058, 0.4505], ["Al", 0.9172, 0.7768, 0.8889], ["Al", 0.1955, 0.8307, 0.9076], ["O", 0.2144, 0.8856, 0.0618], ["Al", 0.6488, 0.8501, 0.3216], ["O", 0.4553, 0.6444, 0.7779], ["N", 0.2504, 0.3714, 0.6305], ["Al", 0.3595, 0.1853, 0.0628], ["O", 0.6682, 0.8948, 0.6326], ["O", 0.5665, 0.255, 0.7778], ["O", 0.6683, 0.6695, 0.5809], ["O", 0.5634, 0.8395, 0.8697], ["Ta", 0.1991, 0.3582, 0.4661], ["Ta", 0.902, 0.0428, 0.9934], ["O", 0.1999, 0.9736, 0.5903], ["O", 0.5301, 0.4161, 0.6413], ["O", 0.3208, 0.7134, 0.2261], ["N", 0.0834, 0.6007, 0.2322], ["O", 0.7734, 0.503, 0.0109], ["O", 0.3049, 0.0947, 0.1765], ["Ta", 0.3932, 0.3194, 0.7252], ["O", 0.4274, 0.3138, 0.1097], ["Ta", 0.6795, 0.3019, 0.6415], ["Al", 0.5566, 0.9169, 0.7383], ["N", 0.6424, 0.0297, 0.3475], ["O", 0.2814, 0.5169, 0.0768], ["O", 0.5891, 0.6857, 0.2558], ["O", 0.4042, 0.0483, 0.4204], ["O", 0.7818, 0.7958, 0.394], ["Ta", 0.9208, 0.2601, 0.806], ["O", 0.4188, 0.5235, 0.2752], ["Al", 0.2798, 0.09, 0.3321], ["Al", 0.7907, 0.5236, 0.8561], ["O", 0.2366, 0.2152, 0.981], ["Al", 0.5423, 0.1351, 0.4123], ["N", 0.0474, 0.0929, 0.071], ["Al", 0.25, 0.5681, 0.2211], ["O", 0.8244, 0.8595, 0.7956], ["N", 0.6472, 0.4491, 0.1882], ["N", 0.526, 0.8241, 0.4172], ["O", 0.4793, 0.8628, 0.091], ["Ta", 0.16, 0.8236, 0.5321], ["O", 0.884, 0.404, 0.2129], ["O", 0.7978, 0.3788, 0.7945], ["Ta", 0.7437, 0.0542, 0.2233], ["O", 0.6401, 0.0413, 0.7865], ["O", 0.2538, 0.9425, 0.8299], ["O", 0.8717, 0.9498, 0.5789], ["N", 0.9198, 0.0803, 0.8306], ["Ta", 0.499, 0.3871, 0.2338], ["O", 0.9915, 0.8344, 0.2086], ["N", 0.0568, 0.3455, 0.8715], ["Al", 0.2965, 0.0155, 0.7088], ["O", 0.6589, 0.2879, 0.9874], ["O", 0.4992, 0.2661, 0.3423], ["Al", 0.344, 0.7995, 0.0931], ["O", 0.9061, 0.6261, 0.8441], ["O", 0.1518, 0.0031, 0.2966], ["N", 0.1104, 0.3437, 0.1699], ["Ta", 0.9652, 0.6987, 0.3003], ["O", 0.0202, 0.5026, 0.6639], ["O", 0.8267, 0.6505, 0.2048], ["Ta", 0.0307, 0.4389, 0.2806], ["O", 0.7298, 0.2194, 0.2013]]}, "structure_after_r2scan": {"lattice_angstrom": [[11.307, -0.164, -0.155], [-0.164, 11.359, -0.121], [-0.155, -0.121, 11.367]], "sites_fractional": [["Ta", 0.5317, 0.5861, 0.6448], ["Ta", 0.7871, 0.7878, 0.5639], ["Al", 0.0113, 0.9418, 0.3287], ["O", 0.2579, 0.2295, 0.3985], ["O", 0.1508, 0.7016, 0.6423], ["Ta", 0.3631, 0.5547, 0.9425], ["O", 0.7867, 0.1823, 0.6778], ["Al", 0.4242, 0.9131, 0.4909], ["N", 0.0359, 0.8163, 0.4295], ["O", 0.4585, 0.1073, 0.9725], ["O", 0.0042, 0.2678, 0.6707], ["Ta", 0.0849, 0.2646, 0.0299], ["O", 0.7875, 0.4018, 0.5584], ["Ta", 0.6825, 0.6135, 0.1342], ["N", 0.7105, 0.0411, 0.0222], ["O", 0.66, 0.5852, 0.8019], ["O", 0.9396, 0.5634, 0.4108], ["O", 0.8964, 0.0388, 0.3086], ["O", 0.223, 0.4889, 0.3581], ["Al", 0.6249, 0.8814, 0.0374], ["O", 0.4295, 0.9402, 0.6474], ["Al", 0.1627, 0.0118, 0.1383], ["N", 0.3595, 0.4073, 0.8568], ["N", 0.0404, 0.3623, 0.4455], ["O", 0.0672, 0.768, 0.8414], ["Ta", 0.7987, 0.008, 0.7061], ["Ta", 0.4381, 0.6902, 0.3656], ["Ta", 0.6032, 0.1461, 0.918], ["O", 0.9115, 0.7027, 0.6178], ["Al", 0.9344, 0.46, 0.5289], ["Al", 0.5799, 0.6847, 0.8871], ["O", 0.2983, 0.7174, 0.9555], ["O", 0.7079, 0.8878, 0.1826], ["N", 0.4364, 0.6081, 0.5108], ["O", 0.6854, 0.7308, 0.0085], ["O", 0.5972, 0.2066, 0.5386], ["Al", 0.1101, 0.3791, 0.7193], ["O", 0.5151, 0.5884, 0.0045], ["O", 0.9137, 0.8817, 0.9935], ["Ta", 0.7705, 0.3499, 0.1052], ["Al", 0.0202, 0.6512, 0.7195], ["O", 0.8924, 0.2592, 0.0016], ["O", 0.3385, 0.1614, 0.7301], ["O", 0.3093, 0.8028, 0.4497], ["Al", 0.9156, 0.7798, 0.8775], ["Al", 0.1984, 0.8304, 0.9071], ["O", 0.2126, 0.8869, 0.0619], ["Al", 0.6519, 0.8406, 0.3195], ["O", 0.4494, 0.6421, 0.7809], ["N", 0.2515, 0.3739, 0.634], ["Al", 0.3559, 0.1802, 0.0586], ["O", 0.6638, 0.8956, 0.6289], ["O", 0.5667, 0.2537, 0.7763], ["O", 0.6661, 0.6679, 0.5892], ["O", 0.5653, 0.8391, 0.8685], ["Ta", 0.2057, 0.3651, 0.4671], ["Ta", 0.8936, 0.0405, 0.9933], ["O", 0.1969, 0.9716, 0.5929], ["O", 0.5305, 0.4153, 0.6407], ["O", 0.3212, 0.7137, 0.224], ["N", 0.084, 0.604, 0.2277], ["O", 0.773, 0.5028, 0.0123], ["O", 0.3027, 0.0959, 0.1759], ["Ta", 0.3953, 0.3173, 0.7268], ["O", 0.4252, 0.3125, 0.1035], ["Ta", 0.6803, 0.3061, 0.6419], ["Al", 0.5562, 0.9136, 0.737], ["N", 0.6443, 0.0315, 0.3517], ["O", 0.2816, 0.5169, 0.0733], ["O", 0.5897, 0.6861, 0.2555], ["O", 0.4045, 0.0487, 0.4187], ["O", 0.781, 0.7886, 0.3995], ["Ta", 0.9186, 0.262, 0.8075], ["O", 0.4168, 0.5216, 0.2729], ["Al", 0.2818, 0.0961, 0.3311], ["Al", 0.7877, 0.5239, 0.8587], ["O", 0.228, 0.208, 0.9822], ["Al", 0.5434, 0.1363, 0.4092], ["N", 0.0375, 0.0955, 0.078], ["Al", 0.2487, 0.5665, 0.2175], ["O", 0.8272, 0.8584, 0.7779], ["N", 0.6457, 0.4472, 0.1853], ["N", 0.5281, 0.8259, 0.4142], ["O", 0.4819, 0.8627, 0.092], ["Ta", 0.1657, 0.8186, 0.5347], ["O", 0.8867, 0.4069, 0.2159], ["O", 0.7945, 0.3796, 0.7934], ["Ta", 0.7492, 0.0544, 0.2344], ["O", 0.6399, 0.0409, 0.7847], ["O", 0.2637, 0.9382, 0.8308], ["O", 0.8681, 0.9536, 0.5717], ["N", 0.9101, 0.0843, 0.8332], ["Ta", 0.4964, 0.3855, 0.2316], ["O", 0.9882, 0.838, 0.2128], ["N", 0.0603, 0.3481, 0.874], ["Al", 0.2985, 0.0125, 0.71], ["O", 0.6561, 0.2849, 0.9879], ["O", 0.5041, 0.2635, 0.3354], ["Al", 0.3429, 0.8019, 0.095], ["O", 0.9035, 0.6268, 0.8394], ["O", 0.1518, 0.007, 0.2991], ["N", 0.1171, 0.3519, 0.1709], ["Ta", 0.968, 0.6986, 0.2979], ["O", 0.0226, 0.5001, 0.6645], ["O", 0.8235, 0.6494, 0.2065], ["Ta", 0.0361, 0.4422, 0.284], ["O", 0.7364, 0.218, 0.2013]]}, "run_times": ["r²SCAN and HSE06 on the channel's crystal in our DFT code (8 atoms): 8 s on 16 vCPUs (Intel Xeon).", "melt, quench and vibrations of the glass with PET-MAD, 6 runs (107 atoms): 2,196 to 2,547 s each on 4 vCPUs (AMD EPYC).", "r²SCAN relaxation of the glass in our DFT code, 6 runs (107 atoms): 166 to 390 s each on 16 vCPUs (AMD EPYC, Intel Xeon).", "levels of the glass in our DFT code, once with HSE06 and twice with dielectric-dependent PBE0, 6 runs (107 atoms): 155 to 775 s each on 16 vCPUs (AMD EPYC, Intel Xeon).", "melt and quench of the insulator on the channel with PET-MAD, 10 runs (286 atoms): 1,105 to 1,803 s each on 16 vCPUs (AMD EPYC).", "r²SCAN relaxation of the stack in our DFT code, 10 runs (382 atoms): 246 to 665 s each on 16 vCPUs (Intel Xeon)."]}